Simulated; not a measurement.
{"formula": "Ba2Zn4GaSn3", "space_group": "P-4m2", "property": "relaxed structure and formation energy", "method": {"name": "r²SCAN", "program": "dft", "known_error": "On alloys and other crystals with few anions or none in our tests, it missed measured formation enthalpies by 0.05 eV per atom and volumes by 1.5% on average. Its competing phases and elements may have used any of our builds. Put on one zero, their energies agreed within 0.13 meV per atom in nine of ten, but about one magnetic run in fifty ended in another state."}, "notes": ["A learned potential took the relaxation's first steps, and DFT finished it. No distortion of lower symmetry was looked for, except any that an order of spins or orbitals brings, so the crystal may be unstable against one.", "The values with spin–orbit coupling rest on a further run, with no atom moved. All the others leave it out.", "The hull is built from a list of measured and predicted phases of these elements, in the same method. Most of those were relaxed by a learned potential and then loosely by DFT, which in a few left the potential's cell as it was.", "The states at the Fermi level are averaged over about 0.1 eV.", "A label such as Zn1 counts that element's sites, in the structure's order.", "Our list of phases has no other structure of this formula, so none was compared.", "r²SCAN puts grey tin, the reference for Sn, about 0.1 eV per atom too far below white tin, the metal (against the real difference in Mehl et al., arXiv:2010.07168). So a metal's formation energy can be about 0.1 eV too high for each Sn atom, as our fit to measured intermetallics also finds, with a wide scatter. That changes its energy above the hull only where elemental Sn is a competing phase."], "structure": {"cell": {"a": 4.669, "c": 11.311}, "sites": [["Ba", "2g", 0, 0.5, 0.2473], ["Zn", "1a", 0, 0, 0], ["Zn", "1b", 0.5, 0.5, 0], ["Zn", "2g", 0, 0.5, 0.6287], ["Ga", "1c", 0.5, 0.5, 0.5], ["Sn", "1d", 0, 0, 0.5], ["Sn", "2g", 0, 0.5, 0.8692]], "relaxed_in": "r²SCAN", "before_relaxation": {"source": "a calculated one from the Alexandria database", "space_group": "P-4m2", "cell": {"a": 4.74, "c": 11.299}, "sites": [["Ba", "2g", 0, 0.5, 0.2457], ["Zn", "1a", 0, 0, 0], ["Zn", "1b", 0.5, 0.5, 0], ["Zn", "2g", 0, 0.5, 0.6278], ["Ga", "1c", 0.5, 0.5, 0.5], ["Sn", "1d", 0, 0, 0.5], ["Sn", "2g", 0, 0.5, 0.8698]]}}, "values": {"formation_energy_eV_per_atom": -0.451, "energy_above_hull_meV_per_atom": 13, "cohesive_energy_eV_per_atom": 2.71, "band_gap_eV": 0.0, "states_at_fermi_level_per_eV_per_atom": 0.31, "unenhanced_sommerfeld_coefficient_mJ_per_K2_per_mol_of_atoms": 0.72, "density_g_per_cm3": 6.48, "volume_Å3_per_atom": 24.65, "magnetic_order": "none", "formation_energy_with_spin_orbit_eV_per_atom": -0.452, "band_gap_with_spin_orbit_eV": 0.0, "states_at_fermi_level_with_spin_orbit_per_eV_per_atom": 0.3, "dimensions_of_bonding": 3, "is_polar": false, "nearest_neighbours_Å": {"Zn–Sn": 2.72, "Zn–Ga": 2.75, "Ba–Sn": 3.55}, "neighbours": {"Ba": "6 Sn (4 at 3.55 and 2 at 3.69 Å), 8 Zn (4 at 3.59 and 4 at 3.64 Å) and 2 Ga at 3.69 Å [1 more Sn at 4.28 Å]", "Zn1 and Zn2": "4 Sn at 2.76 Å, 4 Zn at 3.30 Å and 4 Ba at 3.64 Å", "Zn3": "3 Sn (1 at 2.72 and 2 at 2.75 Å), 2 Ga at 2.75 Å and 4 Ba at 3.59 Å", "Ga": "4 Zn at 2.75 Å, 4 Sn at 3.30 Å and 4 Ba at 3.69 Å [distorted cuboctahedron]", "Sn1": "4 Zn at 2.75 Å, 4 Ga at 3.30 Å and 4 Ba at 3.69 Å [distorted cuboctahedron]", "Sn2": "5 Zn (1 at 2.72 and 4 at 2.76 Å) and 4 Ba at 3.55 Å"}, "lowest_mixture_of_other_formulas": [{"formula": "BaZn2Sn2", "space_group": "P4/nmm", "share_of_atoms": 0.6, "formation_energy_eV_per_atom": -0.467, "structure_is_from": "the Materials Project"}, {"formula": "BaZn13", "space_group": "Fm-3c", "share_of_atoms": 0.14, "formation_energy_eV_per_atom": -0.216, "structure_is_from": "the Materials Project"}, {"formula": "Ba3Zn2Sn4", "space_group": "C2/m", "share_of_atoms": 0.135, "formation_energy_eV_per_atom": -0.663, "structure_is_from": "OQMD"}, {"formula": "BaGa4", "space_group": "I4/mmm", "share_of_atoms": 0.125, "formation_energy_eV_per_atom": -0.509, "structure_is_from": "the Materials Project"}], "energy_above_that_mixture_meV_per_atom": 13}, "notes_on_the_results": {"notes": ["The formation energy is relative to bcc Ba, hcp Zn, α-Ga and grey Sn.", "No lower state came from starting with parallel spins."]}, "run_times": {"relaxation_and_ground_state": ["The learned potential PET-MAD, first guess at the structure, which DFT may not use (10 atoms): 14 s on 4 vCPUs (AMD EPYC).", "r²SCAN single point, 5 runs (10 atoms): from 13 s (128 k-points, light settings) to 24 s (384 k-points) on 4 vCPUs (AMD EPYC), summing to 88 s.", "r²SCAN relaxation (10 atoms, 192 k-points, 5 steps): 11 s on 16 vCPUs (AMD EPYC).", "r²SCAN single point with band energies (10 atoms, 196 k-points, bands at 101 k-points): 16 s on 16 vCPUs (AMD EPYC).", "r²SCAN single point with density of states (10 atoms, 72 k-points, 576-point k-mesh for the density of states): 27 s on 4 vCPUs (AMD EPYC).", "r²SCAN+SOC single point with density of states (10 atoms, 72 k-points, 576-point k-mesh for the density of states): 32 s on 16 vCPUs (AMD EPYC).", "Together these used 24 vCPU-minutes."]}}